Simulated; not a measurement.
{"formula": "BaIn2PaBr8", "space_group": "P2/m", "property": "magnetic ground state among collinear orders", "method": {"name": "r²SCAN+rVV10", "program": "dft", "known_error": "On compounds of Ce, Yb and the actinides in our tests, it told rightly whether a magnet has a net moment or is an antiferromagnet in 29 of 41, and gave moments to 30 of 43 that have no magnetic order. Its competing phases and elements may have used any of our builds. Put on one zero, their energies agreed within 0.13 meV per atom in nine of ten, but about one magnetic run in fifty ended in another state."}, "notes": ["The moments are spins alone, and a site's is that within a sphere whose radius is about 0.4 of its atom's shortest bond.", "The values with spin–orbit coupling rest on a further run, with no atom moved and the spins started along c. All the others leave it out.", "Few compounds of Pa have been made, so a missing competing phase is likelier than usual.", "A partly filled 5f shell has several states in r²SCAN, and a calculation can end in one that is up to 0.1 eV per atom above the lowest, with another gap and another ranking of the magnetic orders.", "The moments on protactinium are the spins alone, without the orbital moment, which opposes the spin and is usually as large or larger. The real moments on protactinium, and their order, may be quite different, or they may vanish.", "r²SCAN puts the filled 5f levels of protactinium too high and the empty ones too low, so the real gap may be much wider than r²SCAN's, as it was by 1.5 to 2 eV in our tests of three dioxides.", "With spin–orbit coupling a gap in r²SCAN+rVV10 is usually too narrow, so it needn't be nearer the real one than the gap without."], "caution": "Some of these results are doubtful; see the notes after them.", "values": {"magnetic_order": "ferromagnetic", "kind_of_order_is_decided_in_this_method": false, "net_moment_μB_per_formula_unit": 1.0, "magnetisation_T": 0.026, "site_moments_μB": {"Pa": 0.97}, "with_spin_orbit": {"sizes_of_spin_moments_μB": {"Pa": 0.89}, "net_spin_moment_μB_per_formula_unit": 0.93}, "without_it_on_the_same_k_points": {"sizes_of_spin_moments_μB": {"Pa": 0.97}, "net_spin_moment_μB_per_formula_unit": 1.0}, "list_of_orders": [{"order": "spins opposed in none of the Pa–Pa pairs at 6.02 Å, all at 7.84 Å and none at 9.69 Å", "energy_meV_per_magnetic_atom": -0.1}, {"order": "spins opposed in none of the Pa–Pa pairs at 6.02 Å, all at 7.84 Å and all at 9.69 Å", "energy_meV_per_magnetic_atom": -0.1}, {"order": "spins opposed in none of the Pa–Pa pairs at 6.02 Å, none at 7.84 Å and all at 9.69 Å", "energy_meV_per_magnetic_atom": 0.0}, {"order": "parallel spins", "energy_meV_per_magnetic_atom": 0}, {"order": "spins opposed in all of the Pa–Pa pairs at 6.02 Å, none at 7.84 Å and all at 9.69 Å", "energy_meV_per_magnetic_atom": 0.3}]}, "structure": {"cell": {"a": 7.836, "b": 9.688, "c": 6.025, "beta": 105.68}, "sites": [["Ba", "1a", 0, 0, 0], ["In", "2l", 0.5, 0.2422, 0.5], ["Pa", "1b", 0, 0.5, 0], ["Br", "2m", 0.2451, 0, 0.5214], ["Br", "2n", 0.2123, 0.5, 0.4487], ["Br", "4o", 0.2309, 0.2809, 0.953]], "relaxed_in": "r²SCAN+rVV10", "starting_structure": "a calculated one from the Alexandria database"}, "ground_state": {"method": "r²SCAN+rVV10", "program": "dft", "energy_above_hull_meV_per_atom": 74}, "notes_on_the_results": {"notes": ["By their coarse meshes of k-points, the list's energies can be several meV off.", "The lowest orders that were compared lie within 1 meV per magnetic atom of each other, so in this method the crystal would order only below about 10 K, if at all, unless other pairs of spins couple more strongly.", "The crystal's relaxation moved far from the starting structure.", "The magnetic order is undecided, since the lowest states are too close to rank with confidence. One of them has opposed spins and no net moment, and the values are for another.", "No state is clearly lower than this one, of those found from 13 collinear starts. The list's distances and energies, per Pa, are from rougher runs with fewer k-points, on the structure relaxed from parallel spins. With the full k-points, and relaxed only where that promised a gain, the best other state lies 0.1 meV per Pa lower. That is so slight that parallel spins are shown by convention. In the rougher runs, an opposed order at +0.3 meV per Pa has a gap in r²SCAN+rVV10 that is 0.05 eV wider than parallel spins'. The list leaves out further states, from +0.3 up."]}}